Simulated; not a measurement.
{"material": "amorphous SiO₂/largely crystalline HfO₂ with an oxide layer of 75% Sn and 25% Nb", "family": "dipole layers between amorphous silica and largely crystalline hafnia", "design": {"dopant": "Sn", "codopant": "Nb", "share": 25}, "added_cations_1e14_per_cm2": {"Nb": 1.81, "Sn": 5.44}, "method": "Learned potentials made this structure. NEP89 quenched the two films, and PET-MAD relaxed them, and then, with every mass set to 25 u, melted the middle of the stack at 5000 K, held it at 3200 K for 4.5 ps, cooled it to 1400 K in 9 ps and then to 100 K, and relaxed it. r²SCAN at 500 eV (PAW, Γ point, dipole correction) then relaxed it for up to 12 steps, towards 0.12 eV/Å. Atoms tagged 0 stayed where the potentials put them, and those tagged 2 moved as one body. The undoped stacks' and crystalline oxides' values were calculated beforehand in the DFT code, with the same PAW files. A threshold shift is the vacuum step of a blank, which is the same stack with a layer of HfO₂, less this stack's.", "check_against_measurements": "This method missed its check: for six elements, differences between mean shifts were 0.32 V off, where 0.25 was allowed and predicting no change gives 0.44. That supports a large change's direction, and not its size. The other quantities are unchecked. No measured shift was compared for Nb. No measured shift was compared for Sn.", "limits": "There is no silicon channel, gate metal or fixed charge, and the layer was put at the interface by hand. The potentials have no explicit long-range electrostatics. PET-MAD's energies favour large dipoles more than r²SCAN's do, so it probably exaggerates differences between layers. The slab's free faces can set its gap. The melt's height is fixed by an assumed volume for each oxide, which the added thickness mostly repeats.", "note": "This is one small glass. Its step scatters from glass to glass by 0.6 to 1.2 V, depending on the layer, so only the mean of many is a prediction. A state's shares are as the DFT code divides it among the atoms, and another division would give other shares.", "zero_of_the_shifts": "The blank only adds HfO₂ to HfO₂, which should shift nothing, yet its vacuum step lies 0.26 ± 0.05 V from that of the stack with no layer, for an unknown cause. So the zero of these shifts is unsure by about that much, and those from the blank were mostly more negative than the measured ones. This layer's mean shift is negative from the blank and positive from the stack with no layer, so the calculation doesn't show which way it moves a threshold.", "threshold_shift_of_all_cells_V": {"mean": -0.129, "standard_error": 0.076, "cells": 112, "mean_from_the_stack_with_no_layer": 0.129}, "r2SCAN": {"vacuum_step_hafnia_less_silica_eV": -1.373, "slab_gap_eV": 2.508, "highest_filled_state_shares": {"O": 0.95, "Si": 0.0, "Hf": 0.05, "Sn": 0.0, "Nb": 0.0}, "lowest_empty_state_shares": {"O": 0.57, "Si": 0.02, "Hf": 0.01, "Sn": 0.37, "Nb": 0.03}, "threshold_shift_V": -0.403, "largest_force_left_eV_per_angstrom": 0.074, "dopants": {"Nb": {"effective_coordination_number": 4.31, "oxygen_bond_angstrom": 1.887, "share_of_its_oxygens_on_Si": 0.33, "share_of_its_oxygens_on_Hf": 0.44}, "Sn": {"effective_coordination_number": 4.81, "oxygen_bond_angstrom": 2.004, "share_of_its_oxygens_on_Si": 0.48, "share_of_its_oxygens_on_Hf": 0.35}}, "Si_O_Si_bridges": 38, "oxygens_on_one_Si": 20, "O_O_bonds": 0}, "structure_from_the_learned_potentials": {"cell_angstrom": [10.5, 10.5, 30.0], "elements": "O O Si O Si Si Si O O O O Si O O O O O O O Si O Si O Si O Si Si O O Si O Si O O O O O Si O O Si O Si Si O O Si O O O O Si Si O O O Si O Si O O O O O O O O Si O Si Si O O O O O Hf O O Hf Hf Hf O O Hf O O O O O Hf O O Hf Hf Hf Hf O O O O O Hf O Hf O O O Hf O O O O O O O Hf Hf Hf Hf Hf O Hf Hf O O O O O O Hf O O Hf O O O Hf O O Hf O O O O Sn O O O Sn Sn Nb Nb O O Sn O O O O O Sn O O O O O O Sn", "tags": "1010111001001001011010101001001001000011101110100000010011100111011000101121211111112112222112121211112112212112222211111121211111112111122111111111111111111111111111111", "positions_angstrom": [[3.436, 1.699, 10.214], [4.858, 1.587, 7.725], [5.194, 7.147, 9.527], [4.294, 5.002, 6.804], [8.185, 6.22, 15.399], [2.91, 2.774, 11.356], [3.501, 9.351, 16.142], [9.667, 4.363, 6.208], [8.791, 8.791, 8.351], [10.446, 3.61, 12.77], [9.619, 6.216, 7.871], [8.195, 3.984, 6.829], [5.091, 6.372, 10.964], [8.882, 0.385, 5.257], [7.023, 5.058, 6.473], [9.894, 4.386, 10.318], [2.601, 3.229, 5.992], [5.906, 8.585, 9.843], [10.398, 0.934, 12.2], [2.325, 1.642, 6.093], [5.286, 2.464, 14.403], [7.65, 1.052, 6.102], [0.525, 6.04, 12.131], [9.894, 7.629, 8.608], [4.809, 8.662, 12.871], [5.708, 5.776, 7.06], [1.197, 8.036, 6.332], [1.636, 10.156, 13.663], [0.794, 8.129, 7.929], [0.125, 5.529, 6.777], [7.463, 5.175, 10.72], [8.999, 10.402, 8.357], [2.305, 1.253, 7.696], [5.747, 8.1, 18.698], [0.942, 1.291, 5.35], [7.701, 0.554, 7.654], [5.988, 5.991, 8.648], [3.509, 1.893, 8.603], [8.112, 10.236, 12.138], [0.761, 1.937, 14.609], [0.425, 4.508, 11.544], [0.524, 9.231, 5.479], [6.532, 6.058, 11.716], [4.205, 7.508, 18.545], [6.175, 5.145, 13.052], [8.339, 3.732, 8.425], [0.569, 7.525, 11.474], [3.242, 3.494, 8.612], [4.696, 9.592, 7.169], [5.389, 7.23, 6.399], [7.774, 2.646, 6.05], [4.857, 0.524, 6.467], [4.173, 8.086, 7.076], [7.92, 2.631, 10.871], [3.883, 7.493, 8.57], [3.593, 0.827, 5.484], [8.355, 3.986, 10.062], [4.718, 3.282, 17.848], [1.137, 1.12, 13.258], [1.544, 5.079, 7.437], [6.196, 0.616, 5.569], [2.122, 7.971, 11.588], [1.806, 3.882, 10.945], [10.291, 7.299, 10.097], [0.556, 6.672, 5.711], [9.423, 0.124, 9.928], [8.613, 5.08, 14.377], [10.387, 0.167, 5.837], [2.803, 8.039, 6.216], [2.924, 4.26, 7.207], [9.62, 10.211, 11.496], [10.269, 0.291, 7.447], [5.09, 2.739, 21.361], [8.473, 0.968, 21.967], [6.108, 4.501, 22.92], [7.411, 4.447, 18.484], [1.833, 6.247, 23.896], [7.575, 2.685, 20.337], [0.792, 7.968, 20.448], [3.297, 4.452, 17.152], [6.721, 9.871, 18.355], [1.299, 1.732, 16.74], [2.981, 8.282, 15.05], [8.57, 8.069, 21.886], [9.518, 0.998, 23.674], [5.367, 0.803, 18.259], [6.648, 2.33, 16.524], [6.106, 1.0, 22.927], [8.304, 2.748, 24.021], [3.163, 7.999, 23.858], [6.996, 6.253, 22.301], [3.465, 8.524, 17.543], [2.134, 5.996, 18.074], [1.834, 9.744, 23.9], [4.114, 7.982, 22.014], [6.997, 2.749, 22.302], [1.604, 2.709, 20.016], [8.302, 6.243, 24.017], [5.1, 6.23, 21.472], [7.727, 6.386, 20.168], [1.209, 0.86, 18.51], [2.691, 0.254, 16.356], [9.52, 4.499, 23.661], [9.946, 9.776, 19.427], [6.464, 2.636, 18.564], [3.159, 0.996, 23.847], [0.082, 2.74, 22.958], [3.955, 4.966, 15.187], [6.997, 9.75, 22.305], [8.489, 4.533, 21.902], [2.6, 6.282, 22.032], [8.302, 9.744, 24.027], [0.081, 6.246, 22.961], [0.08, 9.744, 22.97], [6.106, 8.0, 22.928], [0.794, 4.494, 24.734], [4.064, 4.461, 21.96], [4.048, 1.002, 21.965], [4.677, 1.531, 16.284], [9.067, 4.465, 19.968], [6.892, 6.346, 18.037], [3.035, 2.681, 16.023], [9.519, 7.999, 23.67], [9.297, 7.94, 19.968], [3.161, 4.5, 23.846], [3.404, 7.627, 19.949], [3.014, 1.034, 20.209], [2.56, 9.66, 21.975], [0.946, 4.862, 15.673], [9.775, 2.765, 16.47], [1.695, 6.073, 20.159], [5.042, 9.732, 21.467], [0.793, 0.999, 24.743], [9.144, 1.044, 20.047], [0.569, 4.489, 20.728], [0.331, 8.035, 17.049], [9.972, 2.779, 19.388], [1.832, 2.746, 23.894], [0.792, 7.993, 24.742], [7.486, 9.876, 20.223], [1.479, 10.071, 20.117], [3.072, 4.463, 20.144], [8.24, 8.14, 18.071], [2.593, 2.767, 22.039], [7.23, 7.459, 12.111], [2.943, 8.813, 13.159], [5.766, 0.671, 11.992], [0.522, 1.06, 20.984], [8.031, 1.145, 18.286], [6.271, 9.203, 11.709], [0.373, 6.034, 17.142], [9.288, 8.865, 16.444], [4.788, 4.11, 13.794], [4.736, 6.032, 18.007], [8.904, 5.873, 16.848], [10.056, 3.701, 14.667], [10.028, 0.06, 16.124], [4.054, 3.664, 12.114], [10.13, 6.12, 19.114], [2.374, 1.821, 12.524], [8.816, 7.732, 15.014], [8.358, 1.379, 16.143], [7.564, 9.978, 16.449], [10.226, 8.812, 12.018], [1.775, 3.336, 18.037], [6.699, 6.393, 16.015], [4.941, 10.064, 15.833], [8.349, 2.074, 14.165], [7.387, 1.647, 12.48]]}, "structure_after_r2SCAN": {"cell_angstrom": [10.5, 10.5, 30.0], "elements": "O O Si O Si Si Si O O O O Si O O O O O O O Si O Si O Si O Si Si O O Si O Si O O O O O Si O O Si O Si Si O O Si O O O O Si Si O O O Si O Si O O O O O O O O Si O Si Si O O O O O Hf O O Hf Hf Hf O O Hf O O O O O Hf O O Hf Hf Hf Hf O O O O O Hf O Hf O O O Hf O O O O O O O Hf Hf Hf Hf Hf O Hf Hf O O O O O O Hf O O Hf O O O Hf O O Hf O O O O Sn O O O Sn Sn Nb Nb O O Sn O O O O O Sn O O O O O O Sn", "tags": "1010111001001001011010101001001001000011101110100000010011100111011000101121211111112112222112121211112112212112222211111121211111112111122111111111111111111111111111111", "positions_angstrom": [[3.42, 1.665, 10.205], [4.858, 1.587, 7.725], [5.174, 7.113, 9.532], [4.294, 5.002, 6.804], [8.057, 5.919, 15.322], [2.865, 2.704, 11.358], [3.406, 9.068, 16.105], [9.667, 4.363, 6.208], [8.791, 8.791, 8.351], [10.427, 3.443, 12.767], [9.619, 6.216, 7.871], [8.195, 3.984, 6.829], [5.037, 6.312, 10.95], [8.882, 0.385, 5.257], [7.023, 5.058, 6.473], [9.825, 4.287, 10.355], [2.601, 3.229, 5.992], [5.899, 8.534, 9.864], [10.399, 0.796, 12.178], [2.325, 1.642, 6.093], [5.212, 2.295, 14.352], [7.65, 1.052, 6.102], [0.419, 5.925, 12.154], [9.894, 7.629, 8.608], [4.791, 8.524, 12.897], [5.708, 5.776, 7.06], [1.197, 8.036, 6.332], [1.686, 10.01, 13.601], [0.794, 8.129, 7.929], [0.125, 5.529, 6.777], [7.375, 5.065, 10.728], [8.999, 10.402, 8.357], [2.305, 1.253, 7.696], [5.646, 7.78, 18.614], [0.942, 1.291, 5.35], [7.701, 0.554, 7.654], [5.988, 5.991, 8.648], [3.509, 1.893, 8.603], [8.073, 10.14, 12.105], [0.692, 1.708, 14.578], [0.363, 4.391, 11.571], [0.524, 9.231, 5.479], [6.455, 5.953, 11.725], [4.105, 7.194, 18.479], [6.082, 5.059, 13.06], [8.339, 3.732, 8.425], [0.501, 7.4, 11.486], [3.242, 3.494, 8.612], [4.696, 9.592, 7.169], [5.389, 7.23, 6.399], [7.774, 2.646, 6.05], [4.857, 0.524, 6.467], [4.173, 8.086, 7.076], [7.836, 2.525, 10.83], [3.883, 7.493, 8.57], [3.593, 0.827, 5.484], [8.292, 3.907, 10.065], [4.628, 2.954, 17.777], [1.14, 0.96, 13.216], [1.544, 5.079, 7.437], [6.196, 0.616, 5.569], [2.069, 7.798, 11.575], [1.748, 3.797, 10.95], [10.279, 7.228, 10.079], [0.556, 6.672, 5.711], [9.414, 0.093, 9.93], [8.482, 4.765, 14.313], [10.387, 0.167, 5.837], [2.803, 8.039, 6.216], [2.924, 4.26, 7.207], [9.588, 10.106, 11.48], [10.269, 0.291, 7.447], [4.97, 2.399, 21.257], [8.34, 0.621, 21.879], [5.98, 4.16, 22.826], [7.303, 4.116, 18.399], [1.705, 5.906, 23.803], [7.476, 2.347, 20.258], [0.651, 7.626, 20.386], [3.194, 4.148, 17.142], [6.616, 9.546, 18.24], [1.202, 1.444, 16.685], [2.881, 8.011, 14.998], [8.438, 7.729, 21.795], [9.39, 0.658, 23.581], [5.278, 0.488, 18.196], [6.561, 2.012, 16.45], [5.978, 0.659, 22.833], [8.176, 2.407, 23.927], [3.034, 7.658, 23.764], [6.868, 5.912, 22.208], [3.356, 8.218, 17.49], [2.014, 5.701, 18.009], [1.705, 9.403, 23.806], [3.994, 7.645, 21.935], [6.868, 2.409, 22.208], [1.483, 2.363, 19.941], [8.174, 5.902, 23.923], [4.981, 5.888, 21.377], [7.611, 6.064, 20.059], [1.082, 0.559, 18.445], [2.596, -0.036, 16.32], [9.392, 4.158, 23.568], [9.847, 9.44, 19.322], [6.369, 2.309, 18.497], [3.03, 0.656, 23.754], [-0.047, 2.4, 22.864], [3.827, 4.742, 15.204], [6.868, 9.41, 22.211], [8.352, 4.203, 21.808], [2.488, 5.937, 21.946], [8.173, 9.404, 23.934], [-0.048, 5.905, 22.867], [-0.048, 9.404, 22.876], [5.977, 7.66, 22.835], [0.665, 4.153, 24.641], [3.94, 4.123, 21.873], [3.928, 0.66, 21.879], [4.583, 1.259, 16.216], [8.959, 4.124, 19.887], [6.784, 6.014, 17.958], [2.94, 2.397, 15.972], [9.39, 7.658, 23.576], [9.167, 7.628, 19.877], [3.032, 4.16, 23.753], [3.294, 7.303, 19.878], [2.899, 0.691, 20.119], [2.442, 9.321, 21.886], [0.819, 4.582, 15.615], [9.669, 2.463, 16.436], [1.572, 5.744, 20.087], [4.924, 9.393, 21.372], [0.665, 0.658, 24.65], [9.039, 0.696, 19.968], [0.44, 4.168, 20.662], [0.234, 7.728, 16.945], [9.866, 2.438, 19.33], [1.704, 2.405, 23.801], [0.664, 7.652, 24.648], [7.386, 9.523, 20.121], [1.367, 9.732, 20.034], [2.955, 4.134, 20.04], [8.134, 7.835, 17.96], [2.474, 2.432, 21.946], [7.186, 7.337, 12.126], [2.92, 8.605, 13.132], [5.698, 0.523, 12.015], [0.402, 0.704, 20.916], [7.936, 0.818, 18.204], [6.249, 9.078, 11.737], [0.25, 5.736, 17.083], [9.189, 8.558, 16.34], [4.729, 3.97, 13.814], [4.626, 5.712, 17.956], [8.782, 5.567, 16.767], [9.934, 3.419, 14.637], [9.929, -0.245, 16.004], [4.001, 3.595, 12.117], [10.008, 5.788, 19.027], [2.35, 1.728, 12.512], [8.69, 7.42, 14.928], [8.275, 1.075, 16.08], [7.478, 9.68, 16.343], [10.167, 8.698, 12.015], [1.648, 3.035, 17.979], [6.571, 6.081, 15.934], [4.852, 9.771, 15.804], [8.296, 1.847, 14.126], [7.301, 1.538, 12.435]]}, "run_times": ["melt and quench of 2 cells with the learned potential PET-MAD, 64 runs (169 atoms): 3,264 to 5,570 s each on 4 vCPUs (AMD EPYC, Intel Xeon).", "r²SCAN relaxation, 126 runs (169 atoms): 157 to 1,310 s each on 16 vCPUs (AMD EPYC, Intel Xeon).", "HSE06 single point, 3 runs (169 atoms): 434 to 859 s each on 16 vCPUs (AMD EPYC, Intel Xeon)."]}